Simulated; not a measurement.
{"material": "amorphous SiO₂/largely crystalline HfO₂ with an oxide layer of 75% Al and 25% W", "family": "dipole layers between amorphous silica and largely crystalline hafnia", "design": {"dopant": "W", "codopant": "Al", "share": 75}, "added_cations_1e14_per_cm2": {"Al": 5.44, "W": 1.81}, "method": "Learned potentials made this structure. NEP89 quenched the two films, and PET-MAD relaxed them, and then, with every mass set to 25 u, melted the middle of the stack at 5000 K, held it at 3200 K for 4.5 ps, cooled it to 1400 K in 9 ps and then to 100 K, and relaxed it. r²SCAN at 500 eV (PAW, Γ point, dipole correction) then relaxed it for up to 12 steps, towards 0.12 eV/Å. Atoms tagged 0 stayed where the potentials put them, and those tagged 2 moved as one body. The undoped stacks' and crystalline oxides' values were calculated beforehand in the DFT code, with the same PAW files. A threshold shift is the vacuum step of a blank, which is the same stack with a layer of HfO₂, less this stack's.", "check_against_measurements": "This method missed its check: for six elements, differences between mean shifts were 0.32 V off, where 0.25 was allowed and predicting no change gives 0.44. That supports a large change's direction, and not its size. The other quantities are unchecked. Measured with Al alone, in other stacks: +40 mV for each 10¹⁴/cm² (Suarez-Segovia et al., IEEE Electron Device Letters), and +0.12 V for 0.56 nm of its oxide (Zheng et al., IEEE Transactions on Electron Devices, 2022). No measured shift was compared for W.", "limits": "There is no silicon channel, gate metal or fixed charge, and the layer was put at the interface by hand. The potentials have no explicit long-range electrostatics. PET-MAD's energies favour large dipoles more than r²SCAN's do, so it probably exaggerates differences between layers. The slab's free faces can set its gap. The melt's height is fixed by an assumed volume for each oxide, which the added thickness mostly repeats.", "note": "This is one small glass. Its step scatters from glass to glass by 0.6 to 1.2 V, depending on the layer, so only the mean of many is a prediction. A state's shares are as the DFT code divides it among the atoms, and another division would give other shares.", "zero_of_the_shifts": "The blank only adds HfO₂ to HfO₂, which should shift nothing, yet its vacuum step lies 0.26 ± 0.05 V from that of the stack with no layer, for an unknown cause. So the zero of these shifts is unsure by about that much, and those from the blank were mostly more negative than the measured ones.", "threshold_shift_of_all_cells_V": {"mean": 0.065, "standard_error": 0.077, "cells": 125, "mean_from_the_stack_with_no_layer": 0.329}, "r2SCAN": {"vacuum_step_hafnia_less_silica_eV": -1.617, "slab_gap_eV": 3.515, "highest_filled_state_shares": {"O": 0.95, "Si": 0.0, "Hf": 0.03, "Al": 0.01, "W": 0.0}, "lowest_empty_state_shares": {"O": 0.39, "Si": 0.0, "Hf": 0.1, "Al": 0.01, "W": 0.5}, "threshold_shift_V": -0.213, "largest_force_left_eV_per_angstrom": 0.072, "dopants": {"Al": {"effective_coordination_number": 3.81, "oxygen_bond_angstrom": 1.771, "share_of_its_oxygens_on_Si": 0.52, "share_of_its_oxygens_on_Hf": 0.29}, "W": {"effective_coordination_number": 4.25, "oxygen_bond_angstrom": 1.821, "share_of_its_oxygens_on_Si": 0.0, "share_of_its_oxygens_on_Hf": 0.67}}, "Si_O_Si_bridges": 42, "oxygens_on_one_Si": 11, "O_O_bonds": 0}, "structure_from_the_learned_potentials": {"cell_angstrom": [10.5, 10.5, 29.0], "elements": "O O Si O O Si O O O O Si Si O Si O O Si Si Si O Si O O O Si Si O O O O Si Si O O O O Si O O O O O Si O Si Si O Si O O O O Si O O O O O O O O Si O Si Si Si O O Si O O O O O Hf O O O O O O Hf Hf Hf Hf O Hf Hf O O O O O O O Hf O Hf O O O O O O Hf O Hf Hf O O Hf O Hf O O O O O Hf Hf Hf O O Hf O O O Hf O O O Hf Hf O O Hf O O O O Hf Hf O O O Al O O O O Al O O O O O O Al O W W O Al O O Al Al", "tags": "10011100110111100111001010010100011010000001010000110001011001111111010121122121211112211111222221211221122211222122111111112222111221221211222211111111111111111111111", "positions_angstrom": [[10.183, 7.714, 9.964], [4.109, 6.675, 7.44], [1.584, 4.051, 7.963], [6.748, 10.133, 12.439], [7.95, 6.623, 10.306], [2.229, 4.671, 10.956], [2.352, 7.379, 5.687], [8.678, 5.124, 7.58], [4.885, 2.567, 9.749], [8.823, 3.421, 9.693], [1.629, 8.667, 6.408], [9.095, 7.403, 11.17], [1.071, 7.771, 13.074], [0.676, 8.818, 9.315], [5.092, 0.137, 10.306], [1.655, 8.47, 8.034], [7.398, 9.168, 8.496], [0.525, 6.236, 12.831], [6.584, 0.113, 10.923], [1.217, 5.822, 11.43], [3.836, 0.393, 6.265], [2.869, 3.189, 7.495], [3.424, 7.991, 11.942], [0.127, 3.354, 7.799], [4.182, 6.559, 11.802], [7.943, 5.652, 6.216], [7.91, 9.407, 5.396], [0.136, 10.28, 8.961], [6.96, 10.434, 7.576], [3.598, 5.508, 10.681], [5.672, 6.67, 7.86], [6.789, 10.482, 5.956], [5.194, 10.15, 5.715], [2.587, 1.214, 10.015], [3.292, 3.665, 14.699], [5.534, 3.272, 6.622], [8.138, 9.628, 13.219], [0.074, 8.82, 5.92], [6.182, 8.06, 8.556], [6.534, 6.389, 6.529], [7.602, 4.289, 5.344], [2.514, 9.981, 6.013], [3.943, 3.288, 6.266], [2.141, 10.201, 13.018], [9.007, 8.393, 6.122], [2.052, 8.792, 12.265], [3.984, 0.674, 7.871], [2.973, 6.073, 6.434], [8.116, 2.613, 7.247], [3.692, 1.853, 5.511], [10.116, 1.465, 10.935], [1.707, 4.109, 9.56], [9.042, 3.619, 8.095], [3.614, 4.779, 5.612], [7.008, 1.477, 5.311], [5.654, 6.847, 11.188], [8.846, 6.849, 5.569], [2.308, 3.563, 12.119], [9.476, 6.37, 12.366], [8.65, 8.45, 7.721], [5.913, 5.393, 8.828], [4.073, 1.149, 9.441], [7.152, 1.768, 10.899], [8.881, 2.467, 11.002], [5.812, 2.956, 11.029], [6.546, 5.813, 10.316], [8.865, 8.784, 12.012], [6.625, 4.343, 10.984], [7.038, 2.917, 6.081], [7.593, 9.784, 9.962], [1.665, 5.462, 7.185], [5.089, 2.877, 12.434], [0.454, 5.952, 23.683], [6.06, 6.287, 16.196], [2.956, 4.163, 19.392], [8.094, 7.693, 21.674], [5.374, 0.698, 21.869], [8.481, 5.905, 15.557], [8.139, 2.442, 23.628], [4.662, 0.816, 17.996], [0.449, 2.452, 23.688], [4.982, 9.23, 18.167], [2.634, 7.496, 19.578], [10.366, 6.263, 18.201], [5.434, 5.884, 18.118], [0.447, 9.455, 23.689], [6.846, 4.193, 23.256], [7.882, 7.878, 19.59], [2.005, 2.943, 17.88], [3.752, 9.379, 19.982], [6.423, 9.672, 19.583], [4.038, 5.86, 19.998], [8.094, 4.191, 21.67], [8.139, 9.438, 23.634], [5.373, 4.198, 21.866], [1.596, 7.703, 23.26], [0.124, 0.7, 21.872], [3.058, 0.775, 19.494], [2.844, 7.709, 21.673], [6.797, 2.572, 19.805], [1.222, 1.287, 19.608], [8.094, 0.69, 21.676], [5.373, 7.701, 21.867], [9.345, 2.347, 19.908], [7.971, 4.089, 19.468], [0.122, 7.703, 21.873], [4.258, 2.448, 22.155], [6.845, 7.693, 23.258], [3.912, 7.456, 18.018], [3.886, 2.484, 20.061], [1.594, 0.703, 23.263], [8.143, 5.937, 23.629], [9.51, 2.447, 22.157], [8.925, 0.459, 13.705], [5.697, 2.446, 23.683], [2.89, 9.454, 23.633], [4.178, 4.307, 17.803], [7.049, 4.289, 17.485], [0.096, 2.156, 18.312], [7.35, 7.81, 16.205], [3.714, 2.609, 16.399], [8.784, 7.6, 17.722], [6.389, 7.755, 18.155], [7.677, 0.767, 19.615], [2.845, 4.201, 21.669], [2.895, 5.953, 23.624], [2.892, 2.456, 23.631], [9.512, 5.947, 22.156], [0.673, 7.502, 16.672], [9.317, 6.197, 19.95], [1.601, 5.696, 19.134], [9.508, 9.45, 22.16], [6.843, 0.693, 23.26], [8.984, 9.5, 20.031], [5.701, 5.946, 23.68], [4.262, 5.95, 22.151], [7.767, 1.1, 17.674], [0.124, 4.198, 21.872], [0.701, 2.145, 14.126], [10.357, 0.16, 17.671], [1.599, 4.2, 23.258], [4.257, 9.45, 22.158], [5.696, 9.446, 23.686], [2.844, 0.707, 21.676], [0.873, 8.188, 18.998], [9.378, 2.14, 13.866], [9.778, 4.232, 18.128], [8.603, 3.106, 15.231], [0.791, 5.125, 13.963], [8.86, 3.072, 12.471], [1.661, 0.583, 14.431], [2.563, 9.792, 17.731], [5.606, 2.271, 15.97], [6.132, 9.651, 16.51], [1.492, 9.309, 10.746], [6.258, 4.376, 14.396], [0.913, 9.825, 15.451], [4.665, 4.13, 13.593], [7.824, 8.662, 14.483], [0.931, 9.263, 17.159], [7.469, 4.456, 15.689], [4.224, 5.75, 13.174], [6.234, 0.933, 16.858], [6.793, 5.763, 19.604], [2.83, 1.144, 15.57], [0.975, 0.653, 10.232], [1.712, 3.65, 13.756]]}, "structure_after_r2SCAN": {"cell_angstrom": [10.5, 10.5, 29.0], "elements": "O O Si O O Si O O O O Si Si O Si O O Si Si Si O Si O O O Si Si O O O O Si Si O O O O Si O O O O O Si O Si Si O Si O O O O Si O O O O O O O O Si O Si Si Si O O Si O O O O O Hf O O O O O O Hf Hf Hf Hf O Hf Hf O O O O O O O Hf O Hf O O O O O O Hf O Hf Hf O O Hf O Hf O O O O O Hf Hf Hf O O Hf O O O Hf O O O Hf Hf O O Hf O O O O Hf Hf O O O Al O O O O Al O O O O O O Al O W W O Al O O Al Al", "tags": "10011100110111100111001010010100011010000001010000110001011001111111010121122121211112211111222221211221122211222122111111112222111221221211222211111111111111111111111", "positions_angstrom": [[10.206, 7.612, 9.907], [4.109, 6.675, 7.44], [1.584, 4.051, 7.963], [6.752, 10.068, 12.411], [7.975, 6.529, 10.278], [2.27, 4.635, 10.936], [2.352, 7.379, 5.687], [8.678, 5.124, 7.58], [4.882, 2.538, 9.685], [8.808, 3.402, 9.686], [1.629, 8.667, 6.408], [9.13, 7.304, 11.116], [1.094, 7.734, 13.062], [0.66, 8.766, 9.299], [5.076, 0.118, 10.312], [1.655, 8.47, 8.034], [7.398, 9.168, 8.496], [0.576, 6.193, 12.814], [6.573, 0.082, 10.908], [1.332, 5.837, 11.432], [3.836, 0.393, 6.265], [2.869, 3.189, 7.495], [3.443, 7.909, 11.904], [0.127, 3.354, 7.799], [4.215, 6.484, 11.795], [7.943, 5.652, 6.216], [7.91, 9.407, 5.396], [0.093, 10.224, 8.976], [6.96, 10.434, 7.576], [3.672, 5.413, 10.668], [5.672, 6.67, 7.86], [6.789, 10.482, 5.956], [5.194, 10.15, 5.715], [2.568, 1.174, 10.001], [3.282, 3.536, 14.612], [5.534, 3.272, 6.622], [8.149, 9.518, 13.137], [0.074, 8.82, 5.92], [6.182, 8.06, 8.556], [6.534, 6.389, 6.529], [7.602, 4.289, 5.344], [2.514, 9.981, 6.013], [3.943, 3.288, 6.266], [2.19, 10.148, 12.92], [9.007, 8.393, 6.122], [2.075, 8.722, 12.21], [3.984, 0.674, 7.871], [2.973, 6.073, 6.434], [8.116, 2.613, 7.247], [3.692, 1.853, 5.511], [10.108, 1.431, 10.909], [1.696, 4.116, 9.552], [9.042, 3.619, 8.095], [3.614, 4.779, 5.612], [7.008, 1.477, 5.311], [5.692, 6.798, 11.211], [8.846, 6.849, 5.569], [2.293, 3.501, 12.068], [9.537, 6.282, 12.311], [8.65, 8.45, 7.721], [5.913, 5.393, 8.828], [4.057, 1.122, 9.436], [7.138, 1.729, 10.869], [8.865, 2.424, 10.972], [5.795, 2.905, 10.976], [6.555, 5.763, 10.311], [8.88, 8.693, 11.928], [6.607, 4.288, 10.968], [7.038, 2.917, 6.081], [7.601, 9.78, 9.955], [1.665, 5.462, 7.185], [5.032, 2.77, 12.35], [0.332, 5.742, 23.462], [6.014, 6.049, 16.004], [2.836, 3.966, 19.186], [7.972, 7.483, 21.453], [5.251, 0.488, 21.648], [8.475, 5.723, 15.472], [8.016, 2.231, 23.408], [4.574, 0.622, 17.772], [0.326, 2.242, 23.467], [4.874, 9.031, 17.945], [2.527, 7.297, 19.349], [10.256, 6.057, 17.974], [5.332, 5.688, 17.922], [0.324, 9.244, 23.468], [6.724, 3.982, 23.035], [7.766, 7.682, 19.382], [1.9, 2.753, 17.703], [3.648, 9.172, 19.758], [6.314, 9.467, 19.372], [3.92, 5.668, 19.788], [7.972, 3.98, 21.45], [8.016, 9.228, 23.414], [5.251, 3.987, 21.645], [1.474, 7.493, 23.039], [0.001, 0.49, 21.651], [2.94, 0.574, 19.28], [2.722, 7.499, 21.452], [6.697, 2.357, 19.599], [1.104, 1.073, 19.403], [7.972, 0.479, 21.455], [5.251, 7.49, 21.647], [9.24, 2.142, 19.694], [7.866, 3.875, 19.264], [-0.001, 7.492, 21.652], [4.136, 2.238, 21.934], [6.722, 7.483, 23.038], [3.811, 7.254, 17.797], [3.765, 2.278, 19.846], [1.472, 0.492, 23.042], [8.021, 5.727, 23.408], [9.387, 2.237, 21.937], [8.958, 0.332, 13.628], [5.575, 2.236, 23.462], [2.767, 9.244, 23.413], [4.088, 4.107, 17.626], [6.936, 4.064, 17.319], [-0.007, 1.954, 18.102], [7.28, 7.603, 16.024], [3.695, 2.424, 16.276], [8.694, 7.453, 17.538], [6.28, 7.555, 17.943], [7.572, 0.549, 19.396], [2.722, 3.99, 21.449], [2.772, 5.742, 23.403], [2.77, 2.245, 23.411], [9.389, 5.736, 21.936], [0.563, 7.308, 16.446], [9.21, 5.99, 19.724], [1.495, 5.504, 18.891], [9.385, 9.239, 21.94], [6.721, 0.482, 23.04], [8.874, 9.294, 19.824], [5.578, 5.736, 23.459], [4.139, 5.739, 21.931], [7.668, 0.879, 17.459], [0.001, 3.987, 21.651], [0.682, 2.05, 14.035], [10.251, -0.03, 17.465], [1.477, 3.99, 23.037], [4.135, 9.24, 21.938], [5.574, 9.235, 23.466], [2.722, 0.496, 21.456], [0.767, 7.99, 18.776], [9.371, 2.019, 13.79], [9.673, 4.024, 17.921], [8.611, 2.921, 15.18], [0.826, 5.053, 13.918], [8.832, 3.003, 12.45], [1.613, 0.47, 14.318], [2.457, 9.58, 17.522], [5.554, 2.071, 15.752], [6.034, 9.441, 16.294], [1.491, 9.237, 10.712], [6.298, 4.196, 14.218], [0.853, 9.657, 15.254], [4.648, 4.018, 13.521], [7.828, 8.512, 14.359], [0.817, 9.064, 16.947], [7.448, 4.272, 15.559], [4.241, 5.666, 13.163], [6.153, 0.715, 16.625], [6.683, 5.563, 19.406], [2.748, 0.988, 15.485], [0.962, 0.599, 10.219], [1.699, 3.553, 13.698]]}, "run_times": ["melt and quench of 2 cells with the learned potential PET-MAD, 64 runs (167 atoms): 2,477 to 5,431 s each on 4 vCPUs (AMD EPYC, Intel Xeon).", "r²SCAN relaxation, 128 runs (167 atoms): 90 to 1,024 s each on 16 vCPUs (AMD EPYC, Intel Xeon).", "HSE06 single point, 4 runs (167 atoms): 403 to 511 s each on 16 vCPUs (AMD EPYC)."]}